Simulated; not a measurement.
{"material": "monolayer BiOI on 1T-TaS₂", "family": "contacts to monolayer semiconductors", "design": {"channel": "BiOI", "contact": "1T-TaS2", "face": null}, "system": "monolayer BiOI on 1T-TaS₂", "channel": "BiOI", "contact": "1T-TaS₂", "contact_structure": "1T", "contact_face": "(0001)", "method": "One unstrained sheet on a slab of the contact, relaxed in r²SCAN+rVV10 by our DFT code, with 0.1 eV of Gaussian smearing, from a structure that the learned potential PET-MAD had chosen and relaxed. The Fermi level and the electrostatic potential are from r²SCAN+rVV10 single points in our DFT code. The work of separation is from r²SCAN+rVV10 single points on the whole and its two parts, in our DFT code. The free sheet's HSE06 band edges, from our DFT code, with spin–orbit shifts from HSE06 runs with and without the coupling in our DFT code, are placed by the electrostatic potential at the sheet's innermost atoms. The values are the cells' weighted mean. The contact's top face has distorted and its underside hasn't, so the change in the vacuum level is counted from that top face, with the sheet removed and the contact's atoms left in place. That face's work function is from a single point on each bare slab, in r²SCAN+rVV10 in our DFT code, and wasn't checked against experiment. The check against measurements used spin–orbit shifts from r²SCAN+rVV10 in VASP, and wasn't repeated with the shifts that are used here.", "check_against_measurements": {"summary": "Against published spectra of 18 monolayers on clean conductors (such as those of Bruix et al.), hole barriers were 0.20 eV off (root mean square, and 0.64 at worst), and the change from one channel to another 0.13 eV off, while three monolayer transistors' electron barriers (Xing et al. and Liu et al.) were 0.16 to 0.63 eV under the calculated ones. The change from one contact to another is much less sure: in those spectra it was 0.23 eV off, no better than predicting no change (0.20), and in devices, mostly of thicker flakes that were calculated as one sheet, it was 0.34 eV off against 0.42, a gain that rests on one laboratory's series, with only 5 of 14 large calculated changes measured at half their size or more. One more measured contact gave no result, as its relaxation didn't settle. A later comparison, with one spectrum each of MoSSe, WSSe, PtTe₂, phosphorene, arsenene and PbI₂ (such as that of Sakano et al.), was worse: their hole barriers were 0.38 eV off (0.73 for phosphorene), and a change of channel 0.41 eV, against 0.73 for predicting none. Beyond those, only the dichalcogenides of Mo and W, PtSe₂, InSe and GaSe were compared. The other properties, the metallic compounds and most of the other contacts weren't.", "properties": {"electron barrier": {"bar": "missed, with an error of 0.23 eV in a change of contact in spectra, against 0.20 for predicting no change, though it met the bar in devices and, over all the spectra, for a change of channel", "least_change_taken_as_resolved": "0.45 eV"}, "hole barrier": {"bar": "missed, with an error of 0.23 eV in a change of contact in spectra, against 0.20 for predicting no change, though it met the bar in devices and, over all the spectra, for a change of channel", "least_change_taken_as_resolved": "0.45 eV"}}, "failed": {"a barrier's change between two contacts, against spectra": "an error in a change of 0.23 eV, against a bar of 0.40 and 0.20 for predicting no change, though it beat that against devices"}}, "limits": "This is an ideal, clean and static contact to an undoped sheet, unlike a metal that is evaporated straight onto one. The free sheet's edges are moved rigidly, which leaves out the contact's screening of the gap and the mixing of their states. Barriers read from transistors can be far lower. Only pure Fe, Co and Ni have spin, and no charge density wave is looked for, though a contact's free top layer can relax into one. The sheet can shift one thin slab's work function by up to about 0.3 eV.", "definitions": "The electron barrier is the sheet's conduction edge less the Fermi level, and the hole barrier the Fermi level less its valence edge. The spacing is between the two facing planes of atoms. The work of separation parts the two without letting either relax.", "free_sheet": {"structure": "matlockite type", "lattice_A": [3.984, 3.984], "ionisation_energy_eV": 6.767, "electron_affinity_eV": 4.824}, "values": {"electron_barrier_eV": 0.367, "hole_barrier_eV": 1.576, "work_function_of_slab_underside_eV": 5.195, "work_function_of_bare_top_face_eV": 5.342, "vacuum_level_change_on_adding_sheet_eV": -0.123, "rigid_work_of_separation_J_per_m2": 0.251, "spacing_between_outer_planes_A": 3.411}, "cells": [{"contact_thickness": "2 layers", "contact_strains": [0.0046, -0.0334], "area_A2": 47.63, "weight": 0.434, "values": {"electron_barrier_eV": 0.322, "hole_barrier_eV": 1.621, "work_function_of_slab_underside_eV": 5.191, "work_function_of_bare_top_face_eV": 5.312, "vacuum_level_change_on_adding_sheet_eV": -0.137, "rigid_work_of_separation_J_per_m2": 0.262, "spacing_between_outer_planes_A": 3.362}, "largest_force_eV_per_A": 0.037, "structure_from_learned_potential": {"cell_A": [[3.984, 3.984, 0.0], [-7.969, 3.984, 0.0], [0.0, 0.0, 32.98]], "symbols": ["Bi", "I", "Bi", "O", "O", "I", "Bi", "I", "Bi", "O", "O", "I", "Bi", "I", "Bi", "O", "O", "I", "S", "S", "S", "S", "S", "Ta", "Ta", "Ta", "Ta", "Ta", "S", "S", "S", "S", "S", "S", "S", "S", "S", "S", "Ta", "Ta", "Ta", "Ta", "Ta", "S", "S", "S", "S", "S"], "positions_A": [[-8.62, 10.498, 24.113], [-6.63, 12.49, 25.98], [-6.633, 12.488, 21.669], [-8.62, 12.489, 22.888], [-6.628, 10.497, 22.886], [-8.613, 10.501, 19.801], [-4.634, 6.514, 24.114], [-2.646, 8.505, 25.98], [-2.648, 8.506, 21.668], [-4.637, 8.504, 22.887], [-2.644, 6.513, 22.888], [-4.64, 6.51, 19.795], [-4.635, 10.499, 24.114], [-2.645, 12.489, 25.98], [-2.646, 12.489, 21.668], [-4.635, 12.488, 22.888], [-2.644, 10.496, 22.886], [-4.637, 10.49, 19.791], [0.771, 3.18, 16.307], [-0.037, -0.048, 16.308], [-1.698, 5.502, 16.345], [-2.471, 2.359, 16.314], [-4.862, 4.698, 16.343], [-1.079, 3.685, 14.791], [2.18, 4.584, 14.786], [-3.563, 6.007, 14.786], [-4.394, 2.823, 14.789], [-6.666, 5.338, 14.787], [-0.523, 1.88, 13.206], [-5.334, 6.662, 13.243], [-2.969, 4.205, 13.28], [0.26, 5.035, 13.26], [-6.169, 3.431, 13.271], [0.797, 3.188, 10.079], [0.0, 0.0, 10.079], [-1.594, 5.578, 10.079], [-2.391, 2.391, 10.079], [-4.781, 4.781, 10.079], [-1.062, 3.719, 8.544], [2.125, 4.516, 8.544], [-3.453, 6.11, 8.544], [-4.25, 2.922, 8.544], [-6.641, 5.313, 8.544], [-0.531, 1.859, 7.0], [-5.313, 6.641, 7.0], [-2.922, 4.25, 7.0], [0.266, 5.047, 7.0], [-6.11, 3.453, 7.0]]}, "structure_after_dft": {"cell_A": [[3.984, 3.984, 0.0], [-7.969, 3.984, 0.0], [0.0, 0.0, 32.98]], "symbols": ["Bi", "I", "Bi", "O", "O", "I", "Bi", "I", "Bi", "O", "O", "I", "Bi", "I", "Bi", "O", "O", "I", "S", "S", "S", "S", "S", "Ta", "Ta", "Ta", "Ta", "Ta", "S", "S", "S", "S", "S", "S", "S", "S", "S", "S", "Ta", "Ta", "Ta", "Ta", "Ta", "S", "S", "S", "S", "S"], "positions_A": [[-8.617, 10.497, 23.963], [-6.623, 12.491, 25.816], [-6.626, 12.488, 21.521], [-8.615, 12.492, 22.742], [-6.622, 10.499, 22.742], [-8.602, 10.511, 19.688], [-4.63, 6.515, 23.963], [-2.638, 8.506, 25.818], [-2.638, 8.508, 21.521], [-4.633, 8.506, 22.741], [-2.64, 6.516, 22.743], [-4.636, 6.508, 19.664], [-4.63, 10.499, 23.964], [-2.64, 12.491, 25.818], [-2.638, 12.492, 21.521], [-4.629, 12.489, 22.743], [-2.639, 10.496, 22.741], [-4.636, 10.492, 19.662], [0.755, 3.152, 16.26], [-0.034, -0.058, 16.26], [-1.747, 5.418, 16.38], [-2.515, 2.299, 16.32], [-4.872, 4.642, 16.326], [-1.174, 3.603, 14.763], [2.205, 4.593, 14.767], [-3.576, 5.964, 14.762], [-4.497, 2.669, 14.774], [-6.576, 5.376, 14.769], [-0.515, 1.839, 13.171], [-5.331, 6.647, 13.183], [-3.028, 4.134, 13.275], [0.221, 4.967, 13.245], [-6.188, 3.394, 13.252], [0.797, 3.188, 10.269], [0.0, 0.0, 10.269], [-1.594, 5.578, 10.269], [-2.391, 2.391, 10.269], [-4.781, 4.781, 10.269], [-1.062, 3.719, 8.732], [2.125, 4.516, 8.732], [-3.453, 6.11, 8.732], [-4.25, 2.922, 8.732], [-6.641, 5.313, 8.732], [-0.531, 1.859, 7.189], [-5.313, 6.641, 7.189], [-2.922, 4.25, 7.189], [0.266, 5.047, 7.189], [-6.11, 3.453, 7.189]]}}, {"contact_thickness": "2 layers", "contact_strains": [0.022, 0.0001], "area_A2": 190.51, "weight": 0.566, "values": {"electron_barrier_eV": 0.401, "hole_barrier_eV": 1.542, "work_function_of_slab_underside_eV": 5.198, "work_function_of_bare_top_face_eV": 5.365, "vacuum_level_change_on_adding_sheet_eV": -0.112, "rigid_work_of_separation_J_per_m2": 0.242, "spacing_between_outer_planes_A": 3.448}, "largest_force_eV_per_A": 0.025, "structure_from_learned_potential": {"cell_A": [[3.984, 7.969, 0.0], [-19.922, 7.969, 0.0], [0.0, 0.0, 32.921]], "symbols": ["Bi", "I", "Bi", "O", "O", "I", "Bi", "I", "Bi", "O", "O", "I", "Bi", "I", "Bi", "O", "O", "I", "Bi", "I", "Bi", "O", "O", "I", "Bi", "I", "Bi", "O", "O", "I", "Bi", "I", "Bi", "O", "O", "I", "Bi", "I", "Bi", "O", "O", "I", "Bi", "I", "Bi", "O", "O", "I", "Bi", "I", "Bi", "O", "O", "I", "Bi", "I", "Bi", "O", "O", "I", "Bi", "I", "Bi", "O", "O", "I", "Bi", "I", "Bi", "O", "O", "I", "S", "S", "S", "S", "S", "S", "S", "S", "S", "S", "S", "S", "S", "S", "S", "S", "S", "S", "S", "Ta", "Ta", "Ta", "Ta", "Ta", "Ta", "Ta", "Ta", "Ta", "Ta", "Ta", "Ta", "Ta", "Ta", "Ta", "Ta", "Ta", "Ta", "Ta", "S", "S", "S", "S", "S", "S", "S", "S", "S", "S", "S", "S", "S", "S", "S", "S", "S", "S", "S", "S", "S", "S", "S", "S", "S", "S", "S", "S", "S", "S", "S", "S", "S", "S", "S", "S", "S", "S", "Ta", "Ta", "Ta", "Ta", "Ta", "Ta", "Ta", "Ta", "Ta", "Ta", "Ta", "Ta", "Ta", "Ta", "Ta", "Ta", "Ta", "Ta", "Ta", "S", "S", "S", "S", "S", "S", "S", "S", "S", "S", "S", "S", "S", "S", "S", "S", "S", "S", "S"], "positions_A": [[-26.236, 18.6, 24.034], [-24.245, 20.591, 25.902], [-24.252, 20.594, 21.585], [-26.24, 20.59, 22.81], [-24.245, 18.602, 22.806], [-26.241, 18.599, 19.714], [-26.235, 22.582, 24.04], [-24.245, 24.572, 25.904], [-24.253, 24.577, 21.59], [-26.242, 24.572, 22.816], [-24.248, 22.583, 22.809], [-26.249, 22.575, 19.721], [-22.252, 18.607, 24.032], [-20.264, 20.598, 25.901], [-20.261, 20.595, 21.586], [-22.25, 20.594, 22.804], [-20.258, 18.607, 22.807], [-22.247, 18.608, 19.711], [-22.251, 22.587, 24.031], [-20.262, 24.58, 25.9], [-20.264, 24.579, 21.584], [-22.253, 24.576, 22.806], [-20.258, 22.59, 22.805], [-22.252, 22.584, 19.717], [-18.268, 14.623, 24.047], [-16.282, 16.615, 25.916], [-16.275, 16.608, 21.604], [-18.266, 16.613, 22.819], [-16.274, 14.623, 22.827], [-18.238, 14.621, 19.732], [-18.267, 18.608, 24.041], [-16.282, 20.601, 25.911], [-16.275, 20.592, 21.599], [-18.264, 20.599, 22.811], [-16.273, 18.609, 22.821], [-18.248, 18.625, 19.725], [-18.267, 22.594, 24.034], [-16.281, 24.585, 25.906], [-16.274, 24.579, 21.591], [-18.264, 24.582, 22.805], [-16.273, 22.594, 22.812], [-18.257, 22.611, 19.713], [-14.283, 14.621, 24.056], [-12.293, 16.608, 25.921], [-12.295, 16.609, 21.608], [-14.282, 16.61, 22.83], [-12.293, 14.614, 22.828], [-14.285, 14.63, 19.734], [-14.282, 18.607, 24.054], [-12.296, 20.597, 25.92], [-12.291, 20.594, 21.608], [-14.281, 20.597, 22.826], [-12.29, 18.602, 22.83], [-14.264, 18.603, 19.75], [-10.299, 10.628, 24.045], [-8.306, 12.617, 25.91], [-8.316, 12.624, 21.595], [-10.303, 12.62, 22.823], [-8.311, 10.627, 22.813], [-10.31, 10.613, 19.738], [-10.298, 14.614, 24.051], [-8.306, 16.602, 25.915], [-8.317, 16.606, 21.602], [-10.3, 16.605, 22.83], [-8.312, 14.611, 22.818], [-10.313, 14.598, 19.736], [-10.298, 18.602, 24.054], [-8.307, 20.589, 25.919], [-8.314, 20.595, 21.606], [-10.298, 20.594, 22.832], [-8.311, 18.597, 22.822], [-10.316, 18.605, 19.74], [0.752, 6.69, 16.172], [0.428, 3.36, 16.316], [0.044, -0.03, 16.179], [-1.995, 8.824, 16.199], [-2.271, 5.414, 16.144], [-2.701, 2.039, 16.078], [-4.682, 10.923, 16.181], [-5.036, 7.452, 16.193], [-5.526, 4.16, 16.193], [-7.827, 9.563, 16.32], [-8.21, 6.312, 16.325], [-10.591, 11.7, 16.175], [-10.87, 8.361, 16.307], [-11.31, 4.992, 16.136], [-13.258, 13.884, 16.167], [-13.625, 10.417, 16.123], [-14.039, 7.097, 16.059], [-16.42, 12.516, 16.338], [-16.786, 9.246, 16.284], [-1.203, 7.178, 14.669], [-1.302, 3.592, 14.677], [2.157, 7.972, 14.747], [-4.12, 9.096, 14.733], [-4.206, 5.492, 14.729], [-4.711, 2.349, 14.693], [-6.704, 10.925, 14.729], [-7.03, 7.825, 14.722], [-7.555, 4.709, 14.692], [-9.682, 9.869, 14.711], [-9.983, 6.735, 14.694], [-12.73, 12.105, 14.71], [-12.583, 8.549, 14.676], [-13.234, 5.043, 14.754], [-15.341, 13.913, 14.742], [-15.673, 10.807, 14.704], [-16.061, 7.651, 14.652], [1.637, 4.846, 14.708], [-18.637, 9.723, 14.713], [-0.35, 5.219, 13.215], [-0.721, 1.753, 13.246], [2.807, 6.374, 13.112], [-3.143, 7.26, 13.257], [-3.419, 3.852, 13.199], [0.126, 8.514, 13.216], [-5.855, 9.335, 13.104], [-6.172, 5.991, 13.238], [-6.705, 2.672, 13.306], [-8.898, 8.14, 13.108], [-9.429, 4.747, 13.262], [-11.688, 10.236, 13.245], [-12.043, 6.767, 13.23], [-8.53, 11.41, 13.136], [-14.469, 12.308, 13.107], [-14.745, 8.979, 13.227], [-11.273, 13.57, 13.325], [-17.519, 11.08, 13.102], [-18.003, 7.696, 13.295], [0.839, 6.711, 9.991], [0.419, 3.355, 9.991], [0.0, 0.0, 9.991], [-1.887, 8.808, 9.991], [-2.307, 5.452, 9.991], [-2.726, 2.097, 9.991], [-4.614, 10.905, 9.991], [-5.033, 7.55, 9.991], [-5.452, 4.194, 9.991], [-7.759, 9.647, 9.991], [-8.179, 6.291, 9.991], [-10.485, 11.744, 9.991], [-10.905, 8.388, 9.991], [-11.324, 5.033, 9.991], [-13.212, 13.841, 9.991], [-13.631, 10.485, 9.991], [-14.05, 7.13, 9.991], [-16.357, 12.582, 9.991], [-16.777, 9.227, 9.991], [-1.118, 6.99, 8.499], [-1.538, 3.635, 8.499], [2.027, 8.248, 8.499], [-3.845, 9.087, 8.499], [-4.264, 5.732, 8.499], [-4.684, 2.377, 8.499], [-6.571, 11.184, 8.499], [-6.99, 7.829, 8.499], [-7.41, 4.474, 8.499], [-9.716, 9.926, 8.499], [-10.136, 6.571, 8.499], [-12.443, 12.023, 8.499], [-12.862, 8.668, 8.499], [-13.282, 5.313, 8.499], [-15.169, 14.12, 8.499], [-15.588, 10.765, 8.499], [-16.008, 7.41, 8.499], [1.608, 4.893, 8.499], [-18.734, 9.507, 8.499], [-0.35, 5.173, 7.0], [-0.769, 1.818, 7.0], [2.796, 6.431, 7.0], [-3.076, 7.27, 7.0], [-3.495, 3.915, 7.0], [0.07, 8.528, 7.0], [-5.802, 9.367, 7.0], [-6.221, 6.012, 7.0], [-6.641, 2.656, 7.0], [-8.948, 8.109, 7.0], [-9.367, 4.753, 7.0], [-11.674, 10.206, 7.0], [-12.093, 6.85, 7.0], [-8.528, 11.464, 7.0], [-14.4, 12.303, 7.0], [-14.819, 8.948, 7.0], [-11.254, 13.561, 7.0], [-17.546, 11.045, 7.0], [-17.965, 7.689, 7.0]]}, "structure_after_dft": {"cell_A": [[3.984, 7.969, 0.0], [-19.922, 7.969, 0.0], [0.0, 0.0, 32.921]], "symbols": ["Bi", "I", "Bi", "O", "O", "I", "Bi", "I", "Bi", "O", "O", "I", "Bi", "I", "Bi", "O", "O", "I", "Bi", "I", "Bi", "O", "O", "I", "Bi", "I", "Bi", "O", "O", "I", "Bi", "I", "Bi", "O", "O", "I", "Bi", "I", "Bi", "O", "O", "I", "Bi", "I", "Bi", "O", "O", "I", "Bi", "I", "Bi", "O", "O", "I", "Bi", "I", "Bi", "O", "O", "I", "Bi", "I", "Bi", "O", "O", "I", "Bi", "I", "Bi", "O", "O", "I", "S", "S", "S", "S", "S", "S", "S", "S", "S", "S", "S", "S", "S", "S", "S", "S", "S", "S", "S", "Ta", "Ta", "Ta", "Ta", "Ta", "Ta", "Ta", "Ta", "Ta", "Ta", "Ta", "Ta", "Ta", "Ta", "Ta", "Ta", "Ta", "Ta", "Ta", "S", "S", "S", "S", "S", "S", "S", "S", "S", "S", "S", "S", "S", "S", "S", "S", "S", "S", "S", "S", "S", "S", "S", "S", "S", "S", "S", "S", "S", "S", "S", "S", "S", "S", "S", "S", "S", "S", "Ta", "Ta", "Ta", "Ta", "Ta", "Ta", "Ta", "Ta", "Ta", "Ta", "Ta", "Ta", "Ta", "Ta", "Ta", "Ta", "Ta", "Ta", "Ta", "S", "S", "S", "S", "S", "S", "S", "S", "S", "S", "S", "S", "S", "S", "S", "S", "S", "S", "S"], "positions_A": [[-26.235, 18.601, 23.896], [-24.242, 20.594, 25.752], [-24.244, 20.597, 21.452], [-26.239, 20.593, 22.677], [-24.242, 18.604, 22.677], [-26.236, 18.605, 19.606], [-26.234, 22.582, 23.9], [-24.242, 24.576, 25.753], [-24.247, 24.58, 21.455], [-26.24, 24.576, 22.679], [-24.245, 22.586, 22.678], [-26.241, 22.578, 19.608], [-22.251, 18.608, 23.896], [-20.259, 20.6, 25.752], [-20.257, 20.598, 21.455], [-22.248, 20.597, 22.674], [-20.257, 18.609, 22.676], [-22.255, 18.608, 19.6], [-22.251, 22.59, 23.895], [-20.258, 24.582, 25.751], [-20.256, 24.582, 21.452], [-22.251, 24.58, 22.674], [-20.256, 22.591, 22.675], [-22.255, 22.584, 19.606], [-18.268, 14.623, 23.906], [-16.277, 16.617, 25.761], [-16.27, 16.608, 21.467], [-18.266, 16.615, 22.683], [-16.273, 14.623, 22.69], [-18.244, 14.623, 19.611], [-18.267, 18.606, 23.902], [-16.277, 20.603, 25.758], [-16.273, 20.593, 21.463], [-18.264, 20.601, 22.678], [-16.272, 18.611, 22.685], [-18.249, 18.626, 19.607], [-18.266, 22.592, 23.899], [-16.275, 24.587, 25.755], [-16.274, 24.581, 21.459], [-18.263, 24.584, 22.674], [-16.272, 22.595, 22.679], [-18.262, 22.61, 19.598], [-14.281, 14.619, 23.912], [-12.288, 16.609, 25.763], [-12.29, 16.614, 21.469], [-14.281, 16.612, 22.692], [-12.292, 14.614, 22.689], [-14.292, 14.627, 19.62], [-14.282, 18.607, 23.91], [-12.29, 20.597, 25.763], [-12.287, 20.596, 21.468], [-14.281, 20.598, 22.688], [-12.289, 18.603, 22.691], [-14.268, 18.6, 19.627], [-10.298, 10.63, 23.903], [-8.304, 12.621, 25.756], [-8.309, 12.626, 21.459], [-10.301, 12.622, 22.684], [-8.308, 10.63, 22.679], [-10.299, 10.612, 19.603], [-10.297, 14.617, 23.907], [-8.304, 16.605, 25.759], [-8.307, 16.61, 21.463], [-10.298, 16.609, 22.689], [-8.308, 14.614, 22.681], [-10.312, 14.6, 19.613], [-10.296, 18.602, 23.91], [-8.303, 20.59, 25.762], [-8.306, 20.598, 21.467], [-10.297, 20.596, 22.691], [-8.306, 18.598, 22.683], [-10.314, 18.604, 19.618], [0.784, 6.692, 16.079], [0.434, 3.375, 16.24], [0.035, -0.014, 16.161], [-1.976, 8.82, 16.178], [-2.287, 5.426, 16.078], [-2.706, 2.045, 16.011], [-4.661, 10.912, 16.188], [-5.071, 7.47, 16.145], [-5.534, 4.156, 16.175], [-7.804, 9.617, 16.304], [-8.222, 6.338, 16.298], [-10.542, 11.709, 16.065], [-10.876, 8.384, 16.239], [-11.293, 4.998, 16.147], [-13.245, 13.87, 16.155], [-13.644, 10.423, 16.044], [-14.051, 7.09, 15.986], [-16.391, 12.564, 16.34], [-16.786, 9.26, 16.246], [-1.197, 7.213, 14.612], [-1.324, 3.603, 14.617], [2.19, 8.037, 14.662], [-4.1, 9.086, 14.702], [-4.247, 5.472, 14.677], [-4.734, 2.366, 14.641], [-6.643, 10.98, 14.696], [-7.108, 7.858, 14.689], [-7.61, 4.67, 14.683], [-9.608, 9.853, 14.658], [-10.027, 6.671, 14.651], [-12.686, 12.121, 14.643], [-12.626, 8.531, 14.628], [-13.138, 5.113, 14.683], [-15.32, 13.952, 14.698], [-15.729, 10.844, 14.676], [-16.155, 7.598, 14.606], [1.724, 4.835, 14.67], [-18.691, 9.646, 14.662], [-0.323, 5.209, 13.182], [-0.743, 1.769, 13.149], [2.802, 6.36, 13.055], [-3.147, 7.254, 13.211], [-3.448, 3.86, 13.131], [0.111, 8.536, 13.143], [-5.868, 9.319, 13.088], [-6.228, 6.004, 13.226], [-6.723, 2.678, 13.268], [-8.941, 8.089, 13.054], [-9.441, 4.729, 13.194], [-11.665, 10.226, 13.214], [-12.058, 6.771, 13.129], [-8.524, 11.387, 13.084], [-14.474, 12.294, 13.069], [-14.802, 8.979, 13.219], [-11.274, 13.577, 13.274], [-17.555, 11.038, 13.059], [-18.045, 7.685, 13.201], [0.839, 6.711, 10.22], [0.419, 3.355, 10.22], [0.0, 0.0, 10.22], [-1.887, 8.808, 10.22], [-2.307, 5.452, 10.22], [-2.726, 2.097, 10.22], [-4.614, 10.905, 10.22], [-5.033, 7.55, 10.22], [-5.452, 4.194, 10.22], [-7.759, 9.647, 10.22], [-8.179, 6.291, 10.22], [-10.485, 11.744, 10.22], [-10.905, 8.388, 10.22], [-11.324, 5.033, 10.22], [-13.212, 13.841, 10.22], [-13.631, 10.485, 10.22], [-14.05, 7.13, 10.22], [-16.357, 12.582, 10.22], [-16.777, 9.227, 10.22], [-1.118, 6.99, 8.719], [-1.538, 3.635, 8.719], [2.027, 8.248, 8.719], [-3.845, 9.087, 8.719], [-4.264, 5.732, 8.719], [-4.684, 2.377, 8.719], [-6.571, 11.184, 8.719], [-6.99, 7.829, 8.719], [-7.41, 4.474, 8.719], [-9.716, 9.926, 8.719], [-10.136, 6.571, 8.719], [-12.443, 12.023, 8.719], [-12.862, 8.668, 8.719], [-13.282, 5.313, 8.719], [-15.169, 14.12, 8.719], [-15.588, 10.765, 8.719], [-16.008, 7.41, 8.719], [1.608, 4.893, 8.719], [-18.734, 9.507, 8.719], [-0.35, 5.173, 7.214], [-0.769, 1.818, 7.214], [2.796, 6.431, 7.214], [-3.076, 7.27, 7.214], [-3.495, 3.915, 7.214], [0.07, 8.528, 7.214], [-5.802, 9.367, 7.214], [-6.221, 6.012, 7.214], [-6.641, 2.656, 7.214], [-8.948, 8.109, 7.214], [-9.367, 4.753, 7.214], [-11.674, 10.206, 7.214], [-12.093, 6.85, 7.214], [-8.528, 11.464, 7.214], [-14.4, 12.303, 7.214], [-14.819, 8.948, 7.214], [-11.254, 13.561, 7.214], [-17.546, 11.045, 7.214], [-17.965, 7.689, 7.214]]}}], "notes_on_the_results": {"notes": ["in the first cell, the contact's top layer has distorted, by up to 0.25 Å, as in a charge density wave that fits this cell or by the sheet's pull, while the slab's bottom was held flat, so the barriers include any change that this makes in the contact", "in the second cell, the contact's top layer has distorted, by up to 0.28 Å, as in a charge density wave that fits this cell or by the sheet's pull, while the slab's bottom was held flat, so the barriers include any change that this makes in the contact"]}, "run_times": ["starting structure from the learned potential PET-MAD, 2 runs (48 to 186 atoms): 30 to 170 s each on 16 vCPUs (AMD EPYC, Intel Xeon).", "r²SCAN+rVV10 relaxation in our DFT code (48 atoms): 290 s on 16 vCPUs (AMD EPYC).", "r²SCAN+rVV10 single point in our DFT code (48 atoms): 125 s on 16 vCPUs (AMD EPYC).", "r²SCAN+rVV10 single points on the whole and its two parts in our DFT code (48 atoms): 130 s on 16 vCPUs (AMD EPYC).", "r²SCAN+rVV10 relaxation in our DFT code (186 atoms): 3,979 s on 60 vCPUs (Intel Xeon).", "r²SCAN+rVV10 single point in our DFT code (186 atoms): 330 s on 60 vCPUs (Intel Xeon).", "r²SCAN+rVV10 single points on the whole and its two parts in our DFT code (186 atoms): 471 s on 60 vCPUs (Intel Xeon).", "single point in r²SCAN+rVV10, in our DFT code (30 atoms): 97 s on 8 vCPUs (Intel Xeon).", "single point in r²SCAN+rVV10, in our DFT code (114 atoms): 235 s on 32 vCPUs (Intel Xeon).", "HSE06 run on the free sheet of BiOI for its spin–orbit shifts, without the coupling, started from r²SCAN, in our DFT code (6 atoms): 30 s on 16 vCPUs (Intel Xeon).", "HSE06 run on the free sheet of BiOI for its spin–orbit shifts, with the coupling, started from r²SCAN, in our DFT code (6 atoms): 369 s on 16 vCPUs (Intel Xeon)."]}